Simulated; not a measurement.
{"formula": "EuPt4Hg", "space_group": "F-43m", "property": "relaxed structure and formation energy", "method": {"name": "r²SCAN", "program": "our DFT code", "known_error": "On alloys and other crystals with few anions or none in our tests, it missed measured formation enthalpies by 0.05 eV per atom and volumes by 1.5% on average. Its competing phases and elements may have used any of our builds. Put on one zero, their energies agreed within 0.13 meV per atom in nine of ten, but about one magnetic run in fifty ended in another state."}, "notes": ["A learned potential took the relaxation's first steps, and DFT finished it. No distortion of lower symmetry was looked for, except any that an order of spins or orbitals brings, so the crystal may be unstable against one.", "The values with spin–orbit coupling rest on a further run, with no atom moved and the spins started along c. All the others leave it out. In our tests on six compounds, our DFT code and VASP differed by 0.01 eV per atom on average in the coupling's effect on the formation energy.", "The hull is built from a list of measured and predicted phases of these elements, in the same method. Most of those were relaxed by a learned potential and then loosely by DFT, which in a few left the potential's cell as it was.", "In our tests the cohesive energies of 22 transition metals missed by 0.4 eV per atom on average, and a compound carries its elements' errors in proportion.", "The states at the Fermi level are averaged over about 0.1 eV.", "Our list of phases has no other structure of this formula, so none was compared.", "r²SCAN puts Eu's filled 4f levels too high, which narrows the gap of a compound of divalent Eu or closes it, and its volume can be 5% too small. It also binds trivalent Eu too weakly, by about 0.6 eV for each Eu atom beyond its usual error, in our test against measurement.", "r²SCAN can choose the wrong magnetic order in a metal."], "caution": "Some of these results are doubtful; see the notes after them.", "values": {"formation_energy_eV_per_atom": -0.689, "energy_above_hull_meV_per_atom": 0, "cohesive_energy_eV_per_atom": 4.92, "band_gap_eV": 0.0, "states_at_fermi_level_per_eV_per_atom": 0.87, "unenhanced_sommerfeld_coefficient_mJ_per_K2_per_mol_of_atoms": 2.06, "density_g_per_cm3": 16.92, "volume_Å3_per_atom": 18.53, "magnetic_order": "antiferromagnetic", "kind_of_order_is_decided_in_this_method": true, "net_moment_μB_per_formula_unit": 0.0, "formation_energy_with_spin_orbit_eV_per_atom": -0.672, "band_gap_with_spin_orbit_eV": 0.0, "states_at_fermi_level_with_spin_orbit_per_eV_per_atom": 1.05, "dimensions_of_bonding": 3, "is_polar": false, "nearest_neighbours_Å": {"Pt–Pt": 2.69, "Pt–Hg": 3.16, "Eu–Pt": 3.17}, "neighbours": {"Eu": "12 Pt at 3.17 Å and 4 Hg at 3.30 Å", "Pt": "6 Pt (3 at 2.69 and 3 at 2.71 Å), 3 Hg at 3.16 Å and 3 Eu at 3.17 Å [icosahedron]", "Hg": "12 Pt at 3.16 Å and 4 Eu at 3.30 Å"}, "lowest_mixture_of_other_formulas": [{"formula": "EuPt5", "space_group": "P6/mmm", "share_of_atoms": 0.483, "formation_energy_eV_per_atom": -0.664, "structure_is_by_analogy": true}, {"formula": "Eu3Pt8Hg", "space_group": "R3m", "share_of_atoms": 0.345, "formation_energy_eV_per_atom": -0.894, "structure_is_by_analogy": true}, {"formula": "PtHg4", "space_group": "Im-3m", "share_of_atoms": 0.172, "formation_energy_eV_per_atom": -0.153, "structure_is_from": "the Materials Project"}], "energy_above_that_mixture_meV_per_atom": -34}, "structure": {"cell": {"a": 7.632}, "sites": [["Eu", "4a", 0, 0, 0], ["Pt", "16e", 0.6245, 0.6245, 0.6245], ["Hg", "4c", 0.25, 0.25, 0.25]], "relaxed_in": "r²SCAN", "before_relaxation": {"source": "a calculated one from the Open Quantum Materials Database", "space_group": "F-43m", "cell": {"a": 7.648}, "sites": [["Eu", "4a", 0, 0, 0], ["Pt", "16e", 0.6247, 0.6247, 0.6247], ["Hg", "4c", 0.25, 0.25, 0.25]]}}, "notes_on_the_results": {"notes": ["The formation energy is relative to distorted bcc Eu (antiferromagnetic in r²SCAN), fcc Pt and solid Hg.", "The relaxed crystal is itself among the listed phases, one from OQMD.", "Spin–orbit coupling's change in the states at the Fermi level is so large that it may come from a sharp peak in the density of states, and is then unreliable."]}, "run_times": {"relaxation_and_ground_state": ["The learned potential PET-OMat, first guess at the structure, which DFT may not use (6 atoms): 10 s on 4 vCPUs (AMD EPYC).", "Our DFT code, r²SCAN single point, 5 runs (6 atoms, spin-polarised): from 22 s (5×5×5 k-mesh) to 98 s (9×9×9 k-mesh) on 4 vCPUs (Intel Xeon), summing to 4.3 min.", "Our DFT code, r²SCAN single point, 3 runs (12 atoms, spin-polarised): from 35 s (256 k-points, light settings) to 4.5 min (500 k-points) on 16 vCPUs (Intel Xeon), summing to 7.2 min.", "Our DFT code, r²SCAN relaxation (6 atoms, 7×7×7 k-mesh, spin-polarised, 5 steps): 2.9 min on 4 vCPUs (Intel Xeon).", "Our DFT code, r²SCAN relaxation (12 atoms, 500 k-points, spin-polarised, 4 steps): 8.1 min on 16 vCPUs (Intel Xeon).", "Our DFT code, r²SCAN single point, 2 runs (spin-polarised, light settings): 15 s (6 atoms, 8×8×8 k-mesh) and 46 s (12 atoms, 216 k-points) on 4 vCPUs (Intel Xeon).", "Our DFT code, r²SCAN single point with band energies (12 atoms, 512 k-points, bands at 98 k-points, spin-polarised): 2.5 min on 16 vCPUs (Intel Xeon).", "Our DFT code, r²SCAN single point with density of states (12 atoms, 108 k-points, 864-point k-mesh for the density of states, spin-polarised): 45 s on 16 vCPUs (Intel Xeon).", "Our DFT code, r²SCAN+SOC single point with density of states (12 atoms, 108 k-points, 864-point k-mesh for the density of states): 3.5 min on 16 vCPUs (Intel Xeon).", "Together these used 6.5 vCPU-hours."]}}